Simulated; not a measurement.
{"formula": "Ba2AgGa4Si3", "space_group": "P-4m2", "property": "plasma frequency and Fermi velocity", "method": {"name": "r²SCAN", "program": "The DFT code and BoltzTraP2 26.3.1", "known_error": "In our tests on 28 metals, its plasma frequencies missed the measured ones by 13% in the median and were mostly too high, most of all in the magnets Fe and FeSn, at 1.7 and 2.6 times the measured."}, "notes": ["BoltzTraP2 interpolated the bands from 1560 irreducible k-points. The sums over the Fermi surface are at 300 K, without spin–orbit coupling. The plasma frequency is Drude's, unscreened. All electrons are taken to have one mean free path λ, which isn't calculated. Correlations that make electrons heavier are left out."], "values": {"plasma_frequency_eV": 3.91, "rms_fermi_velocity_1e5_m_per_s": 5.75, "resistivity_times_mean_free_path_1e-16_ohm_m2": 22.1, "lowest_plasma_frequency_eV": 1.49, "highest_plasma_frequency_eV": 4.67, "resistivity_times_mean_free_path_along_best_axis_1e-16_ohm_m2": 16.1, "resistivity_times_mean_free_path_along_worst_axis_1e-16_ohm_m2": 86.7}, "structure": {"cell": {"a": 4.613, "c": 10.298}, "sites": [["Ba", "2g", 0, 0.5, 0.2512], ["Ag", "1a", 0, 0, 0], ["Ga", "1c", 0.5, 0.5, 0.5], ["Ga", "1d", 0, 0, 0.5], ["Ga", "2g", 0, 0.5, 0.8715], ["Si", "1b", 0.5, 0.5, 0], ["Si", "2g", 0, 0.5, 0.6208]], "relaxed_in": "r²SCAN", "starting_structure": "a calculated one from the Alexandria database"}, "ground_state": {"method": "r²SCAN", "program": "dft", "energy_above_hull_meV_per_atom": 102, "magnetic_order": "none"}, "notes_on_the_results": {"notes": ["The plasma frequency is 4.67 eV in the ab plane and 1.49 along c, with a root mean square of 3.91. On their own k-mesh, these sums have 0.39 states per eV and atom at the Fermi level.", "The resistivity times λ is 16.1 × 10⁻¹⁶ Ω m² in the ab plane and 86.7 along c, with a harmonic mean of 22.1."]}, "run_times": {"this_property": ["r²SCAN single point with band energies (10 atoms, 196 k-points, bands at 50 k-points): 59 s on 4 vCPUs (Intel Xeon).", "r²SCAN single point with band energies, 8 runs (10 atoms, 196 k-points): from 15 s (bands at 105 k-points) to 52 s (bands at 1,560 k-points) on 16 vCPUs (Intel Xeon), summing to 4.7 min.", "BoltzTraP2, band interpolation and Boltzmann transport, 5 runs (10 atoms, 4 bands): from 4 s (252 irreducible k-points) to 18 s (1,560 irreducible k-points) on 4 vCPUs (AMD EPYC), summing to 40 s.", "Together these used 82 vCPU-minutes."]}}